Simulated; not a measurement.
{"formula": "CrTa2F12", "space_group": "P-1", "property": "electronic permittivity and Born charges", "method": {"name": "HSE06 perturbation theory, with the ions held, on the structure from r²SCAN+U+rVV10 (U = 1 eV on Cr), in its magnetic order", "program": "dft", "known_error": "In our tests of HSE06 on 15 magnetic insulators, beside four in which it gave no value or didn't finish, the electronic permittivity was typically 6% from the measured one, and no crystal's mean error was much over 10%, except in two compounds of Eu, whose values were 20 and 51% too high, but no tested crystal was made of layers or chains."}, "notes": ["The indices and the reflectance, at normal incidence, hold well below the gap and above the vibrations, and the polarisability is by Clausius and Mossotti's relation. A single permittivity is a mean over directions, and the single index and the reflectance follow from the mean electronic permittivity. The principal indices are listed lowest first, and the birefringence is their spread.", "Tensors have x along a and y in the plane of a and b, and a Born tensor is that of the atom at its site's listed position, with a row for each direction of the field. An element's sites are numbered in the structure's order.", "The structure's stability wasn't tested in HSE06.", "The values leave out spin–orbit coupling.", "The remaining notes are on the crystal's structure and ground state.", "In our tests on five chlorides and bromides, the gap in r²SCAN with a U was up to 1.5 eV too narrow. We have tested no fluoride, whose gap may be several eV too narrow.", "r²SCAN+U+rVV10 can choose the wrong magnetic order, or give one to a crystal that really has none."], "caution": "The crystal's structure or ground state is in some doubt; see the notes after the results.", "values": {"electronic_permittivity": 2.26, "refractive_index": 1.5, "principal_refractive_indices": [1.499, 1.502, 1.505], "birefringence": 0.006, "reflectance_below_the_gap": 0.04, "electronic_polarisability_Å3_per_formula_unit": 14.3, "electronic_permittivity_tensor": [[2.26, 0, 0], [0, 2.26, 0], [0, 0, 2.25]], "born_charges_e": [{"site": "Cr", "mean": 2.38, "tensor": [[2.22, 0.16, 0.06], [0.08, 2.63, 0.02], [-0.39, 0.01, 2.29]]}, {"site": "Ta", "mean": 5.24, "tensor": [[5.32, -0.06, -0.23], [0.07, 5.13, 0.05], [0.13, 0.06, 5.27]]}, {"site": "F1", "mean": -1.16, "tensor": [[-1.12, -0.46, 0.63], [-0.44, -0.95, 0.53], [0.54, 0.5, -1.41]]}, {"site": "F2", "mean": -0.98, "tensor": [[-1.38, 0.57, 0.03], [0.56, -1.0, -0.04], [-0.08, 0.04, -0.56]]}, {"site": "F3", "mean": -0.97, "tensor": [[-0.79, -0.41, -0.25], [-0.44, -1.21, -0.41], [-0.32, -0.5, -0.91]]}, {"site": "F4", "mean": -1.16, "tensor": [[-0.71, -0.2, -0.19], [-0.2, -1.61, -0.85], [-0.17, -0.76, -1.18]]}, {"site": "F5", "mean": -0.99, "tensor": [[-0.79, -0.19, 0.48], [-0.2, -0.7, 0.36], [0.49, 0.37, -1.47]]}, {"site": "F6", "mean": -1.17, "tensor": [[-1.65, 0.67, -0.5], [0.62, -0.98, 0.36], [-0.41, 0.28, -0.9]]}]}, "structure": {"cell": {"a": 4.976, "b": 5.408, "c": 8.774, "alpha": 75.84, "beta": 87.84, "gamma": 63.07}, "sites": [["Cr", "1a", 0, 0, 0], ["Ta", "2i", 0.2239, 0.5175, 0.7232], ["F", "2i", 0.1891, 0.2595, 0.9237], ["F", "2i", 0.191, 0.2542, 0.2793], ["F", "2i", 0.1922, 0.2688, 0.6215], ["F", "2i", 0.2532, 0.7405, 0.8675], ["F", "2i", 0.2884, 0.746, 0.5475], ["F", "2i", 0.3514, 0.7116, 0.2144]], "relaxed_in": "r²SCAN+U+rVV10 (U = 1 eV on Cr)", "starting_structure": "a guess, made by putting other elements into another crystal's structure, and relaxing or resizing it with learned potentials"}, "ground_state": {"method": "r²SCAN+U+rVV10", "program": "dft", "energy_above_hull_meV_per_atom": 0, "magnetic_order": "ferromagnetic", "kind_of_order_is_decided_in_this_method": false}, "notes_on_the_results": {"notes": ["Light that passes straight through the layers has indices of 1.502 and 1.504, which differ by 0.003.", "The remaining notes are on the crystal's structure and ground state.", "The lowest calculated mixture of competing phases rests on the fitted energy of Cr, with which that metal's compounds are usually off by 0.1 eV for each of its atoms, and seldom by over 0.3. Alloys and other metal-rich compounds of Cr are left out in r²SCAN+U+rVV10, and one of them might lower the mixture.", "The magnetic order is undecided, since the lowest states are too close to rank with confidence."]}, "run_times": {"this_property": ["HSE06 single point (15 atoms, 24 k-points, spin-polarised): 2.5 min on 16 vCPUs (Intel Xeon).", "HSE06 DFPT permittivity and Born charges with their ground state (15 atoms, 24 k-points, further k-points of its own for the field's response, spin-polarised): 6.3 min on 16 vCPUs (Intel Xeon).", "Together these used 2.4 vCPU-hours."]}}